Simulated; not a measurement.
{"formula": "TaIr3Al2", "space_group": "P4/mmm", "property": "relaxed structure and formation energy", "method": {"name": "r²SCAN", "program": "our DFT code", "known_error": "On alloys and other crystals with few anions or none in our tests, it missed measured formation enthalpies by 0.05 eV per atom and volumes by 1.5% on average. Its competing phases and elements may have used any of our builds. Put on one zero, their energies agreed within 0.13 meV per atom in nine of ten, but about one magnetic run in fifty ended in another state."}, "notes": ["A learned potential took the relaxation's first steps, and DFT finished it. No distortion of lower symmetry was looked for, except any that an order of spins or orbitals brings, so the crystal may be unstable against one.", "The values with spin–orbit coupling rest on a further run, with no atom moved. All the others leave it out. In our tests on six compounds, our DFT code and VASP differed by 0.01 eV per atom on average in the coupling's effect on the formation energy.", "The hull is built from a list of measured and predicted phases of these elements, in the same method. Most of those were relaxed by a learned potential and then loosely by DFT, which in a few left the potential's cell as it was.", "In our tests the cohesive energies of 22 transition metals missed by 0.4 eV per atom on average, and a compound carries its elements' errors in proportion.", "The states at the Fermi level are averaged over about 0.1 eV.", "A label such as Ir1 counts that element's sites, in the structure's order.", "The formation energy is relative to bcc Ta, fcc Ir and fcc Al.", "Our list of phases has no other structure of this formula, so none was compared."], "structure": {"cell": {"a": 2.915, "c": 10.017}, "sites": [["Ta", "1a", 0, 0, 0], ["Ir", "1d", 0.5, 0.5, 0.5], ["Ir", "2h", 0.5, 0.5, 0.1906], ["Al", "2g", 0, 0, 0.3443]], "relaxed_in": "r²SCAN", "before_relaxation": {"source": "a calculated one from the Alexandria database", "space_group": "P4/mmm", "cell": {"a": 2.929, "c": 10.141}, "sites": [["Ta", "1a", 0, 0, 0], ["Ir", "1d", 0.5, 0.5, 0.5], ["Ir", "2h", 0.5, 0.5, 0.1892], ["Al", "2g", 0, 0, 0.3438]]}}, "values": {"formation_energy_eV_per_atom": -0.958, "energy_above_hull_meV_per_atom": 0, "cohesive_energy_eV_per_atom": 7.04, "band_gap_eV": 0.0, "states_at_fermi_level_per_eV_per_atom": 0.26, "unenhanced_sommerfeld_coefficient_mJ_per_K2_per_mol_of_atoms": 0.62, "density_g_per_cm3": 15.83, "volume_Å3_per_atom": 14.19, "magnetic_order": "none", "formation_energy_with_spin_orbit_eV_per_atom": -0.94, "band_gap_with_spin_orbit_eV": 0.0, "states_at_fermi_level_with_spin_orbit_per_eV_per_atom": 0.27, "dimensions_of_bonding": 3, "is_polar": false, "nearest_neighbours_Å": {"Ir–Al": 2.57, "Ta–Ir": 2.81}, "neighbours": {"Ta": "8 Ir at 2.81 Å and 4 Ta at 2.92 Å [cuboctahedron]", "Ir1": "8 Al at 2.59 Å and 6 Ir (4 at 2.92 and 2 at 3.10 Å)", "Ir2": "4 Al at 2.57 Å, 4 Ta at 2.81 Å and 5 Ir (4 at 2.92 and 1 at 3.10 Å)", "Al": "8 Ir (4 at 2.57 and 4 at 2.59 Å) and 4 Al at 2.92 Å"}, "shortest_distances_of_other_pairs_Å": {"Ta–Al": 3.45}, "lowest_mixture_of_other_formulas": [{"formula": "TaIr4Al3", "space_group": "P4/mmm", "share_of_atoms": 0.667, "formation_energy_eV_per_atom": -0.982, "structure_is_by_analogy": true}, {"formula": "Ir2TaAl", "space_group": "P4/mmm", "share_of_atoms": 0.333, "formation_energy_eV_per_atom": -0.901, "structure_is_from": "Alexandria"}], "energy_above_that_mixture_meV_per_atom": -3}, "notes_on_the_results": {"notes": ["The relaxed crystal is itself among the listed phases, one from Alexandria.", "No lower state came from starting with parallel or opposed spins. The first, coarse run had moments, which died in the relaxation."]}, "run_times": {"relaxation_and_ground_state": ["The learned potential PET-MAD, first guess at the structure, which DFT may not use (6 atoms): 12 s on 4 vCPUs (AMD EPYC).", "Our DFT code, r²SCAN single point, 11 runs: from 6 s (6 atoms, 392 k-points, light settings) to 22 s (12 atoms, 200 k-points, spin-polarised, light settings) on 4 vCPUs (AMD EPYC), summing to 2.2 min.", "Our DFT code, r²SCAN relaxation, 3 runs (6 atoms): from 5 s (1,014 k-points, 4 steps) to 10 s (486 k-points, spin-polarised, 5 steps) on 16 vCPUs (AMD EPYC), summing to 24 s.", "Our DFT code, r²SCAN single point with band energies (6 atoms, 512 k-points, bands at 247 k-points): 14 s on 4 vCPUs (AMD EPYC).", "Our DFT code, r²SCAN single point with density of states (6 atoms, 200 k-points, 1,600-point k-mesh for the density of states): 10 s on 4 vCPUs (AMD EPYC).", "Our DFT code, r²SCAN+SOC single point with density of states (6 atoms, 200 k-points, 1,600-point k-mesh for the density of states): 13 s on 16 vCPUs (AMD EPYC).", "Together these used 21 vCPU-minutes."]}}